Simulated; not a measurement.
{"formula": "KNaS", "space_group": "Pnma", "property": "refractive index and optical absorption", "method": {"name": "r²SCAN by independent particles, moved to HSE06's gap, without excitons, local fields, phonons or spin–orbit coupling", "program": "dft", "known_error": "In our tests on 54 crystals with direct gaps over 1.2 eV, it missed the refractive index measured below the gap by 3% on average, while Abbe numbers were about a quarter too high, and absorption near the edge was often only half the measured."}, "notes": ["The onsets share the error of HSE06's gap. In our tests on 150 semiconductors to which it gave 1 to 4 eV, HSE06 missed the measured gap by 0.3 eV on average, and was up to about 1 eV too narrow in ionic ones.", "The remaining notes are on the crystal's structure and ground state.", "The gap in r²SCAN is typically 20 to 30% too narrow, by our tests."], "structure": {"cell": {"a": 7.783, "b": 4.632, "c": 8.297}, "sites": [["K", "4c", 0.0121, 0.25, 0.1845], ["Na", "4c", 0.146, 0.25, 0.5757], ["S", "4c", 0.282, 0.25, 0.8953]], "relaxed_in": "r²SCAN", "starting_structure": "a calculated one from the Materials Project"}, "values": {"refractive_index_at_long_wavelengths": 1.85, "electronic_permittivity": 3.43, "refractive_index_at_589_nm": 1.92, "refractive_index_at_589_nm_by_polarisation": {"along a": 1.91, "along b": 1.91, "along c": 1.93}, "birefringence_at_long_wavelengths": 0.019, "birefringence_at_589_nm": 0.025, "abbe_number": 17, "onset_of_direct_absorption_at_1_per_μm_eV": 3.66, "onset_above_band_gap_eV": 0.05, "onset_of_direct_absorption_at_10_per_μm_eV": 4.5, "direct_absorption_at_589_nm_per_μm": 0, "efficiency_of_an_ideal_solar_cell_0.5_μm_thick_by_direct_absorption_percent": 0.7}, "ground_state": {"method": "r²SCAN", "program": "dft", "energy_above_hull_meV_per_atom": 0, "magnetic_order": "none"}, "notes_on_the_results": {"notes": ["Every transition is moved up by 0.39 eV, which makes the least direct gap 3.62 eV, as in HSE06. That is also its band gap.", "The transition across r²SCAN's least direct gap, at Γ, is allowed: its Kane energy 2|p|²/m is 2.36 eV, as a mean over polarisations (7.1 along a, 0.00 along b and 0.00 along c). Another strong transition lies only 0.06 eV higher, and isn't counted.", "Some polarisation reaches 1 per μm at 3.63 eV, and at 3.71 eV all of them do, a spread of 0.08 eV. By axis, it is first reached at 3.63 eV along a, 3.67 eV along b and 3.71 eV along c.", "Up to 11 eV, the mean ε₂, smoothed, has a peak of 7.7 at 6.0 eV."]}, "run_times": {"this_property": ["HSE06 single point (12 atoms, 16 k-points): 7 s on 16 vCPUs (AMD EPYC).", "r²SCAN single point with independent-particle optics, 2 runs (12 atoms, 54 k-points): 6 s (1 k-point for the optics, 25 empty bands) and 50 s (55 empty bands) on 4 vCPUs (AMD EPYC).", "Together these used 5.6 vCPU-minutes."]}}